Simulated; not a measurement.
{"formula": "Hf2Ni9Sn", "space_group": "P4/mmm", "property": "electric field gradients and quadrupole couplings", "method": {"name": "r²SCAN", "program": "our DFT code", "known_error": "In our tests on 74 crystals, 83 quadrupole couplings of various elements lay typically 10% from the measured ones, and within 25% four times in five, though small ones can be far off."}, "notes": ["The gradients are for atoms at rest. Vzz is the tensor's principal value of largest size. A coupling is the size of eQVzz/h, for the isotope's tabulated quadrupole moment Q (Stone, IAEA, INDC(NDS)-0833, 2021). A site's number counts its element's sites in the structure's order.", "Spin–orbit coupling is left out, which can move the gradients at and beside Hf and Sn. In our tests it moved some heavy elements' by next to nothing, and Bi's in Bi₂Se₃ by over half.", "The gradient at Ni1, Ni2, Ni3 and Ni4 is less sure than the known error says. In our repeats of gradients over 0.3 × 10²¹ V/m² that passed our other checks, our DFT code's and VASP's sizes differed by over a quarter at 17 of 48 sites of Ni and 12 of 44 of Ir, against 4% of all others."], "caution": "Some of these results are doubtful; see the notes after them.", "values": {"sites": {"Hf": {"Vzz_1e21_V_per_m2": 1.85, "asymmetry": 0.0, "Vzz_axis": "along c", "isotope": "177Hf", "quadrupole_coupling_size_MHz": 150, "highest_NQR_line_MHz": 32.2}, "Ni1": {"Vzz_1e21_V_per_m2": -3.46, "asymmetry": 0.0, "isotope": "61Ni", "quadrupole_coupling_size_MHz": 13.5, "highest_NQR_line_MHz": 6.77}, "Ni2": {"Vzz_1e21_V_per_m2": -3.7, "asymmetry": 0.13, "isotope": "61Ni", "quadrupole_coupling_size_MHz": 14.5, "highest_NQR_line_MHz": 7.26}, "Ni3": {"Vzz_1e21_V_per_m2": -4.09, "asymmetry": 0.0, "isotope": "61Ni", "quadrupole_coupling_size_MHz": 16.0, "highest_NQR_line_MHz": 8.0}, "Ni4": {"Vzz_1e21_V_per_m2": -3.83, "asymmetry": 0.23, "isotope": "61Ni", "quadrupole_coupling_size_MHz": 15.0, "highest_NQR_line_MHz": 7.56}, "Sn": {"Vzz_1e21_V_per_m2": 1.03, "asymmetry": 0.0}}}, "structure": {"cell": {"a": 3.695, "c": 11.048}, "sites": [["Hf", "2g", 0, 0, 0.3331], ["Ni", "1c", 0.5, 0.5, 0], ["Ni", "2e", 0, 0.5, 0.5], ["Ni", "2h", 0.5, 0.5, 0.3322], ["Ni", "4i", 0, 0.5, 0.167], ["Sn", "1a", 0, 0, 0]], "relaxed_in": "r²SCAN", "starting_structure": "a calculated one from the Alexandria database"}, "ground_state": {"method": "r²SCAN", "program": "our DFT code", "energy_above_hull_meV_per_atom": 10, "magnetic_order": "none"}, "notes_on_the_results": {"notes": ["At Ni1, Ni2, Ni3, Ni4 and Sn, a coarser mesh of k-points may change the gradient by up to a quarter, or by 0.04 × 10²¹ V/m² where it is small."]}, "run_times": {"this_property": ["Our DFT code, r²SCAN single point with electric field gradients (12 atoms, 1,152 k-points): 27 s on 16 vCPUs (AMD EPYC).", "Our DFT code, r²SCAN single point with electric field gradients (12 atoms, 588 k-points): 45 s on 4 vCPUs (AMD EPYC).", "Together these used 10 vCPU-minutes."]}}